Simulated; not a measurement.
{"formula": "GeO2", "space_group": "P3_121", "property": "Seebeck coefficient against doping and temperature", "of": {"carriers": "electrons"}, "method": {"name": "Boltzmann equation at a constant relaxation time, on HSE06's bands with spin–orbit coupling, as our own script fitted them to its levels and r²SCAN's", "program": "The DFT code and BoltzTraP2 26.3.1", "known_error": "In our only tests with gaps over 1 eV in r²SCAN, on three oxides and TiCoSb, whose gaps reach 2.2 eV, it fell short of all 14 measured coefficients, typically by a third."}, "notes": ["BoltzTraP2 interpolated the bands from 94 k-points that symmetry leaves distinct, and misses further points near the edges by about 2 meV.", "Each mass is that of one parabolic band with as many electrons and the same conductivity or Seebeck coefficient.", "The values without an axis are for grains of all orientations side by side.", "While one sign of carrier conducts, the coefficient depends on how the relaxation time changes with energy, and not on its length. The second set of values has scattering in proportion to the density of states, which in doped crystals missed measurements by more, nearly always falling short, and sometimes had the wrong sign.", "The highest power factor is sought among the dopings of 10¹⁷ to 10²¹ per cm³ that give the coefficient the carriers' own sign, and leave the Fermi level within 0.5 eV of the gap.", "Doping only moves the Fermi level in the static crystal's bands, which is crude at 10²¹ per cm³. Phonon drag and polarons are left out, and whether the crystal can be so doped or so heated isn't calculated.", "The remaining notes are on the crystal's structure and ground state.", "A real form can lie above another if it is made at high pressure or temperature. DFT can also misrank two forms, as r²SCAN puts rutile above anatase, and hcp Co above bcc.", "The gap in r²SCAN is typically 20 to 30% too narrow, by our tests."], "caution": "Some of these results are doubtful; see the notes after them.", "structure": {"cell": {"a": 4.988, "c": 5.675}, "sites": [["Ge", "3a", 0.451, 0, "1/3"], ["O", "6c", 0.093, 0.6968, 0.4232]], "relaxed_in": "r²SCAN", "starting_structure": "a measured one from the Crystallography Open Database"}, "values": {"net_doping_per_cm3": [1e+18, 1e+19, 1e+20, 1e+21], "seebeck_coefficient_microvolt_per_K": {"300 K": [-380, -192, -58, null], "600 K": [-471, -276, -108, null], "900 K": [-524, -328, -148, null]}, "seebeck_coefficient_with_scattering_by_density_of_states_microvolt_per_K": {"300 K": [-331, -150, -37, null], "600 K": [-422, -230, -74, null], "900 K": [-474, -279, -106, null]}, "seebeck_coefficient_by_axis_microvolt_per_K": {"a": {"300 K": [-381, -192, -58, null], "600 K": [-471, -276, -108, null], "900 K": [-524, -328, -148, null]}, "c": {"300 K": [-380, -192, -59, null], "600 K": [-471, -277, -109, null], "900 K": [-525, -328, -148, null]}}, "conductivity_over_relaxation_time_1e18_per_ohm_m_s": {"300 K": [0.067, 0.66, 6.3, null], "600 K": [0.065, 0.65, 6.2, null], "900 K": [0.063, 0.63, 6.1, null]}, "conductivity_over_relaxation_time_by_axis_1e18_per_ohm_m_s": {"a": {"300 K": [0.064, 0.64, 6.1, null], "600 K": [0.063, 0.62, 6.0, null], "900 K": [0.061, 0.61, 5.9, null]}, "c": {"300 K": [0.071, 0.71, 6.8, null], "600 K": [0.07, 0.69, 6.7, null], "900 K": [0.068, 0.68, 6.6, null]}}, "fermi_level_above_the_conduction_band_bottom_eV": {"300 K": [-0.05, 0.02, 0.18, null], "600 K": [-0.15, -0.03, 0.17, null], "900 K": [-0.28, -0.09, 0.15, null]}, "conductivity_mass_in_electron_masses": {"300 K": [0.42, 0.43, 0.45, null], "600 K": [0.43, 0.44, 0.45, null], "900 K": [0.45, 0.45, 0.46, null]}, "seebeck_mass_in_electron_masses": {"300 K": [0.41, 0.42, 0.43, null], "600 K": [0.42, 0.42, 0.43, null], "900 K": [0.42, 0.42, 0.43, null]}, "highest_power_factor_over_relaxation_time_1e10_W_per_m_K2_s": {"300 K": 2.7, "600 K": 7.4, "900 K": 13}, "doping_at_that_power_factor_per_cm3": {"300 K": 2e+19, "600 K": 7e+19, "900 K": 1e+20}, "seebeck_coefficient_at_that_power_factor_microvolt_per_K": {"300 K": -130, "600 K": -132, "900 K": -135}, "gap_of_these_bands_eV": 5.46}, "ground_state": {"method": "r²SCAN", "program": "dft", "energy_above_hull_meV_per_atom": 58, "magnetic_order": "none"}, "notes_on_the_results": {"notes": ["The bands are r²SCAN's, corrected by a fit to HSE06's own levels at 54 k-points. Near the edges the fit misses a point that is left out of it by about 3 meV, on average.", "The bands have a gap of 5.46 eV, against a gap of 4.22 eV in r²SCAN with spin–orbit coupling.", "Within 0.3 eV of their bottom, the conduction bands have minima at Γ (one valley).", "A null Seebeck coefficient at one doping is where the Fermi level would lie over 0.5 eV beyond the gap, which wasn't calculated.", "The remaining notes are on the crystal's structure and ground state.", "The crystal lies 58 meV per atom above another structure of this formula, one from the Materials Project in space group P4_2/mnm."]}, "run_times": {"this_property": ["r²SCAN+SOC single point with band energies, 2 runs (9 atoms, 100 k-points): 20 s (bands at 55 k-points) and 27 s (bands at 75 k-points) on 16 vCPUs (AMD EPYC).", "r²SCAN+SOC single point with band energies, 3 runs (9 atoms, 100 k-points): from 29 s (bands at 7 k-points) to 40 s (bands at 4 k-points) on 4 vCPUs, summing to 1.7 min.", "Gaussian-process model of a hybrid's correction to the bands, 3 runs: 2 s each on 4 vCPUs (AMD EPYC), summing to 6 s.", "HSE06+SOC single point with band energies, 2 runs (9 atoms, 36 k-points, light settings): 4.4 min (bands at 27 k-points) and 4.6 min (bands at 20 k-points) on 16 vCPUs (AMD EPYC).", "BoltzTraP2, band interpolation and Boltzmann transport (9 atoms, 18 bands, 94 irreducible k-points): 14 s on 4 vCPUs (AMD EPYC).", "BoltzTraP2, band interpolation and search for valleys (9 atoms, 18 bands, 94 irreducible k-points): 5 s on 4 vCPUs (AMD EPYC).", "Together these used 2.7 vCPU-hours."]}}